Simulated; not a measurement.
{"what": "the N 1s and Si 2p XPS lines at a defect", "defect": "interstitial H", "place": "0.3 Å into the Si from interface 2, Si(001) under Si₃N₄", "stack": "Si₃N₄ on Si(001)", "series": ["XPS lines: interstitial H in a stack of Si₃N₄ on Si(001), by its depth at interface 2, Si(001) under Si₃N₄"], "model": "The clean cell has 253 atoms and is 11.5 × 11.5 Å in the plane. It repeats 19 Å of Si and 10 Å of amorphous Si₃N₄, with no vacuum. In the plane the Si has r²SCAN's lattice constant (a = 5.444 Å). The film is one small network of about 2.9 g/cm³, which stands in for the glass. 12% of its atoms are H, which its band edges and permittivity leave out. The channel's atoms with one, two and three bonds to N number 1, 6 and 2 at interface 1, and 2, 5 and 3 at interface 2. The cell has one twofold N atom and one fourfold N atom. The cell is one of 48 networks that were annealed by switching bonds under a model of springs, with 18 H atoms on chosen sorts of site. The learned potential PET-MAD relaxed the lowest, and r²SCAN chose among eight for a low energy, a clean gap, a small field in the channel and a usual density. The cell was aged until 47 anneals and pushes with PET-MAD proposed nothing that r²SCAN put 0.01 eV lower. r²SCAN then relaxed its atoms and its period. A real interface has many local structures, and this is only one.", "method": "XPS binding energies by ΔSCF in VASP 6.6.1, with plane waves to 420 eV and PAW potentials, in the screened hybrid HSE06, the meta-GGA r²SCAN and the GGA PBEsol, each self-consistent. A binding energy is the total energy with one core electron taken from one atom, less the ground state's, with the atoms held. The valence electrons relax about the hole. The hole is spherical and has no spin, and the other core electrons are frozen, so there are no multiplets, spin–orbit splittings, satellites or widths. The structures were relaxed beforehand in our DFT code's HSE06. The runs have the one k-point (¼, ¼, ¼). The electron leaves the cell, and the hole's periodic images are removed by this study's own solution of Komsa and Pasquarello's model, with the layers' calculated optical permittivities. That leaves a lone hole at its nearest interface, with the thick layer on each side going on for ever, and with any layer of under 8.5 Å between them as it is. No layer has free carriers. The defect has the lowest form that a search found near its site, from starts that were built by rule or proposed by learned potentials. It's named as it was built, and its bonds show what it became. Only a few of the added and near atoms have a hole. Most near ones were picked for a bond to an added atom or for the largest change of their potential in our DFT code, so they aren't typical. Each charge has the spin that a search for lower electronic states found in our DFT code, and keeps it with the hole. Of the charges that stayed at the defect, those given are up to three that HSE06 has lowest as the Fermi level crosses the gap of Si, with the one at its top, and the neutral one of a bare O vacancy. None under −4 was tried, and those over +4 only for some impurities and added protons. The defect's own images are removed by that model too, with static permittivities, and its cell is lined up with the clean stack at the far atoms. The PAW files are H, N and Si_GW. VASP's warning from BRMIX comes once, as a charged cell's run starts from neutral atoms' densities, and is harmless there. Where mixing didn't settle, a run went on by direct minimisation, and any error from FEXCP is that first try's.", "known_errors": "Against measurements, this study's HSE06 values (r²SCAN's at metals) were off on average by 0.32 eV (28.4%) in 55 shifts of atoms at interfaces or defects (with the right sign in 50 of the 51 of 0.3 eV or more), 0.33 eV (12.1%) in 16 shifts between layers (with the right sign in 16 of the 16 of 0.3 eV or more) and 0.42 eV (42% of a typical shift of 1 eV) in 38 lines counted from another element's or from a metal's Fermi level. Our marks are 25% with nine right signs in ten for each of the first two groups, and 0.5 eV for the third. By those, the first misses. Without GeO₂'s values, whose miss led us to change Ge's PAW file, the first group was 0.29 eV (26.6%) off, and the first misses. 49 more measured values have no calculated one. A measured peak's assignment to a bonding is itself often inferred, and some were measured on another shell, as Ga's and Ge's 3d. Of the shifts in the first two groups, Si's 36 were 0.20 eV (10.8%) off. As a test of the frozen core, HSE06's shifts between gas molecules were set against all-electron ΔSCF in PySCF: N 1s was, on average over 5 shifts, 0.07 eV (2%) off; Si 2p was, on average over 5 shifts, 0.26 eV (12%) too large. In r²SCAN, a cell of twice the area moved six shifts in three clean stacks by up to 0.04 eV (4% of a shift of 1 eV), and a 4 × 4 mesh of k-points by up to 0.01. A shift between two layers includes this model's interface dipole. Its error can only be judged from the band offsets, which have the functional's own error too. In our DFT code's HSE06 its barrier for holes from Si into amorphous Si₃N₄, as a mean over its interfaces, is 0.43 eV (23%) under the median of 5 laboratories' measurements. Over this study's defects the size checks average 0.02, 0.03 and 0.07 eV at charges 0, ±1 and ±2 (about 9, 3 and 6% of the initial-state changes), though far-reaching forms have none. At ±3 and ±4, where few have one, the correction for the defect's images averages 0.4 eV (25%). No higher charge has one, so those are the least sure. ", "conventions": "A shift is positive where the binding energy is higher, and counts from a layer's mean line in the clean stack: N 1s from that of the amorphous Si₃N₄ and Si 2p from that of the Si. A mean line is that of the layer's regular inner atoms, with their mean initial state and the mean screening of up to three of them. A shift's initial-state part is that of the core's Kohn–Sham level in the ground state, and its final-state part is the rest, which comes from how the hole is screened. Each binding energy is calculated as a difference from the same line in a gas, and put on an absolute scale by the measured N 1s at 405.56 eV in NH₃ (as given in Huang, J. Chem. Theory Comput., 20, 7990, 2024) and Si 2p at 107.3 eV in SiH₄ (as given in Ozaki, arXiv:1607.05544, 2016). A shift uses no measured value. The valence edge of Si is its bulk's, at the layer's middle in the clean stack, in each functional's own bands, and a crystal's includes spin–orbit coupling. Its distance from this cell's last filled level is our DFT code's, with r²SCAN's for PBEsol. A measurement from the Fermi level is higher by that level's height over the edge. An IAO charge is an atom's charge in our DFT code's intrinsic atomic orbitals, in HSE06, without the hole. Atoms keep their numbers in the clean stack. A depth counts from the plane that divides two layers, which an interface's own atoms can lie on either side of. Both interfaces are Si(001) under Si₃N₄. Added atoms follow the last. A change is an atom's binding energy with the defect, less its own in the clean stack. Places in Å count from the defect's centre, with z across the layers. A size check is what a cell of twice the area, relaxed again, would add to a line's initial-state part, going by the potential at that atom in our DFT code's HSE06. The values don't include it.", "mean_lines_of_the_clean_stack": [{"line": "Si 2p", "layer": "Si", "inner_atoms": 81, "of_which_a_hole_counts_in_the_mean": 1, "shift_eV": "the zero", "Si 2p binding energy from the valence edge of Si, eV": {"HSE06": 99.15, "r²SCAN": 99.3, "PBEsol": 99.61}, "standard_deviation_of_their_initial_state_shifts_in_PBEsol_eV": 0.13, "slope_of_the_layer's_initial_state_shifts_along_z_in_PBEsol_eV_per_nm": 0.06, "part of the line that is screening by the other layers, in the continuum model, eV": 0.02}, {"line": "Si 2p", "layer": "amorphous Si₃N₄", "inner_atoms": 23, "of_which_a_hole_counts_in_the_mean": 3, "shift_eV": {"HSE06": 2.58, "r²SCAN": 2.67, "PBEsol": 2.37}, "Si 2p binding energy from the valence edge of Si, eV": {"HSE06": 101.73, "r²SCAN": 101.97, "PBEsol": 101.98}, "standard_deviation_of_their_initial_state_shifts_in_PBEsol_eV": 0.36, "slope_of_the_layer's_initial_state_shifts_along_z_in_PBEsol_eV_per_nm": -0.1, "part of the line that is screening by the other layers, in the continuum model, eV": -0.12}, {"line": "N 1s", "layer": "amorphous Si₃N₄", "inner_atoms": 18, "of_which_a_hole_counts_in_the_mean": 3, "shift_eV": "the zero", "N 1s binding energy from the valence edge of Si, eV": {"HSE06": 397.28, "r²SCAN": 397.53, "PBEsol": 397.8}, "standard_deviation_of_their_initial_state_shifts_in_PBEsol_eV": 0.38, "slope_of_the_layer's_initial_state_shifts_along_z_in_PBEsol_eV_per_nm": -0.1, "part of the line that is screening by the other layers, in the continuum model, eV": -0.11}], "the_same_atoms_in_the_clean_stack": [{"atom": "N246", "place": "0.2 Å into the amorphous Si₃N₄ from interface 2", "bonds_angstrom": {"Si173": 1.718, "Si167": 1.789, "Si1": 1.806}, "bond_angles_degrees": [103, 117, 132], "iao_charge": -1.1, "N 1s shift, eV": {"HSE06": -0.41, "r²SCAN": -0.43, "PBEsol": -0.42}, "parts_of_PBEsol's_shift_eV": {"initial_state": 0.0, "final_state": -0.42}}, {"atom": "Si160", "place": "0.3 Å into the amorphous Si₃N₄ from interface 2", "bonds_angstrom": {"N217": 1.719, "N205": 1.789, "N243": 1.875, "Si9": 2.461}, "iao_charge": 1.1, "Si 2p shift, eV": {"HSE06": 1.89, "r²SCAN": 1.92, "PBEsol": 1.71}, "parts_of_PBEsol's_shift_eV": {"initial_state": 1.05, "final_state": 0.66}}, {"atom": "N243", "place": "0.1 Å into the amorphous Si₃N₄ from interface 2", "bonds_angstrom": {"Si8": 1.758, "Si187": 1.779, "Si160": 1.875}, "bond_angles_degrees": [90, 115, 128], "iao_charge": -1.05, "N 1s shift, eV": {"HSE06": -0.27, "r²SCAN": -0.31, "PBEsol": -0.29}, "parts_of_PBEsol's_shift_eV": {"initial_state": 0.36, "final_state": -0.65}}], "with_the_defect": [{"charge": "+1", "net_spin_moment_mu_B": 0, "Fermi levels at which our DFT code's HSE06 has it lowest of the charges that stayed at the defect, in eV over the valence edge of Si where that layer comes nearest, in a gap of 1.13 eV": [0.0, 0.58], "place": "0.4 Å into the Si from interface 2", "new_bonds_angstrom": {"N246–H254": 1.03}, "atoms_with_a_hole": [{"atom": "N246", "which": "bonded to the added H", "place": "0.2 Å into the amorphous Si₃N₄ from interface 2", "bonds_angstrom": {"H254": 1.027, "Si173": 1.79, "Si167": 1.932, "Si1": 2.005}, "iao_charge": -0.9, "N 1s shift, eV": {"HSE06": 1.9, "r²SCAN": 1.85, "PBEsol": 1.65}, "parts_of_PBEsol's_shift_eV": {"initial_state": 2.02, "final_state": -0.37}, "change_eV": {"HSE06": 2.32, "r²SCAN": 2.27, "PBEsol": 2.07}, "parts_of_PBEsol's_change_eV": {"initial_state": 2.02, "final_state": 0.05}, "size_check_eV": 0.01}, {"atom": "Si160", "which": "3.5 Å from the defect's centre", "place": "0.3 Å into the amorphous Si₃N₄ from interface 2", "bonds_angstrom": {"N217": 1.718, "N205": 1.808, "N243": 1.861, "Si9": 2.465}, "iao_charge": 1.09, "Si 2p shift, eV": {"HSE06": 2.25, "r²SCAN": 2.26, "PBEsol": 2.01}, "parts_of_PBEsol's_shift_eV": {"initial_state": 1.37, "final_state": 0.64}, "change_eV": {"HSE06": 0.36, "r²SCAN": 0.35, "PBEsol": 0.3}, "parts_of_PBEsol's_change_eV": {"initial_state": 0.32, "final_state": -0.02}, "size_check_eV": 0.01}, {"atom": "N243", "which": "5.2 Å from the defect's centre", "place": "0.1 Å into the amorphous Si₃N₄ from interface 2", "bonds_angstrom": {"Si8": 1.759, "Si187": 1.783, "Si160": 1.861}, "bond_angles_degrees": [90, 115, 128], "iao_charge": -1.05, "N 1s shift, eV": {"HSE06": -0.02, "r²SCAN": -0.07, "PBEsol": -0.08}, "parts_of_PBEsol's_shift_eV": {"initial_state": 0.57, "final_state": -0.65}, "change_eV": {"HSE06": 0.25, "r²SCAN": 0.24, "PBEsol": 0.21}, "parts_of_PBEsol's_change_eV": {"initial_state": 0.21, "final_state": 0.0}, "size_check_eV": 0.03}], "near_atoms_angstrom": {"H254": [0.0, 0.0, 0.0], "N246": [0.77, 0.36, -0.57], "Si173": [0.17, 1.82, -1.42], "Si167": [1.12, -1.17, -1.71], "Si1": [1.89, 1.21, 0.86], "N205": [0.81, -2.45, -0.58], "H124": [-2.53, 0.44, -0.93], "N131": [-0.81, 2.63, -0.29], "Si13": [1.6, -0.55, 2.3], "Si18": [-2.27, -0.01, 1.82], "N210": [-0.83, 1.27, -2.64], "Si4": [1.89, -2.39, 0.81], "Si9": [-2.52, -1.94, 0.39], "Si7": [-2.32, 2.18, 0.58], "N237": [0.08, -1.32, -3.07], "Si21": [-0.48, -0.22, 3.38], "Si160": [-0.79, -3.28, -0.75], "N243": [-1.18, -5.08, -0.55]}, "PBEsol's initial-state changes of the near atoms' lines, with no hole, eV": {"N246 1s": 2.02, "Si173 2p": 0.71, "Si167 2p": 0.64, "Si1 2p": 0.66, "N205 1s": 0.51, "N131 1s": 0.5, "Si13 2p": 0.41, "Si18 2p": 0.3, "N210 1s": 0.45, "Si4 2p": 0.37, "Si9 2p": 0.29, "Si7 2p": 0.32, "N237 1s": 0.46, "Si21 2p": 0.3, "Si160 2p": 0.32}}, {"charge": "−1", "net_spin_moment_mu_B": 0, "Fermi levels at which our DFT code's HSE06 has it lowest of the charges that stayed at the defect, in eV over the valence edge of Si where that layer comes nearest, in a gap of 1.13 eV": [0.59, 1.13], "place": "0.8 Å into the Si from interface 2", "new_bonds_angstrom": {"Si160–H254": 1.48}, "broken_bonds_angstrom": {"Si160–N243": 3.15}, "atoms_with_a_hole": [{"atom": "N246", "which": "4.9 Å from the defect's centre", "place": "0.2 Å into the amorphous Si₃N₄ from interface 2", "bonds_angstrom": {"Si173": 1.711, "Si167": 1.774, "Si1": 1.792}, "bond_angles_degrees": [105, 117, 131], "iao_charge": -1.1, "N 1s shift, eV": {"HSE06": -0.72, "r²SCAN": -0.72, "PBEsol": -0.67}, "parts_of_PBEsol's_shift_eV": {"initial_state": -0.31, "final_state": -0.36}, "change_eV": {"HSE06": -0.31, "r²SCAN": -0.29, "PBEsol": -0.25}, "parts_of_PBEsol's_change_eV": {"initial_state": -0.3, "final_state": 0.05}, "size_check_eV": 0.04}, {"atom": "Si160", "which": "bonded to the added H", "place": "0.2 Å into the amorphous Si₃N₄ from interface 2", "bonds_angstrom": {"H254": 1.483, "N205": 1.734, "N217": 1.748, "Si9": 2.412}, "iao_charge": 0.89, "Si 2p shift, eV": {"HSE06": 0.61, "r²SCAN": 0.68, "PBEsol": 0.56}, "parts_of_PBEsol's_shift_eV": {"initial_state": -0.11, "final_state": 0.67}, "change_eV": {"HSE06": -1.27, "r²SCAN": -1.23, "PBEsol": -1.15}, "parts_of_PBEsol's_change_eV": {"initial_state": -1.16, "final_state": 0.01}, "size_check_eV": 0.01}, {"atom": "N243", "which": "2.5 Å from the defect's centre", "place": "0.3 Å into the amorphous Si₃N₄ from interface 2", "bonds_angstrom": {"Si187": 1.656, "Si8": 1.668}, "bond_angles_degrees": [128], "iao_charge": -1.16, "N 1s shift, eV": {"HSE06": -2.48, "r²SCAN": -2.45, "PBEsol": -2.27}, "parts_of_PBEsol's_shift_eV": {"initial_state": -1.68, "final_state": -0.59}, "change_eV": {"HSE06": -2.21, "r²SCAN": -2.14, "PBEsol": -1.98}, "parts_of_PBEsol's_change_eV": {"initial_state": -2.04, "final_state": 0.06}, "size_check_eV": -0.02}], "near_atoms_angstrom": {"H254": [0.0, 0.0, 0.0], "Si160": [-0.24, 1.07, -1.0], "N205": [1.31, 1.84, -0.96], "N243": [-0.96, -2.0, -1.1], "Si10": [1.88, -0.12, 1.72], "Si16": [-2.15, 0.26, 1.47], "N217": [-0.44, 0.32, -2.57], "Si8": [-2.14, -1.62, 0.02], "Si19": [-0.2, 0.05, 2.89], "Si4": [2.33, 1.8, 0.43], "H120": [2.14, -1.88, -0.94], "Si187": [-0.76, -1.4, -2.63], "Si9": [-2.14, 2.22, -0.07], "Si2": [2.5, -2.06, 0.49], "H146": [3.13, -0.14, -2.0], "H132": [-0.55, -3.76, -0.88], "N214": [-3.61, -1.28, -0.95], "N246": [1.22, 4.59, -1.04]}, "PBEsol's initial-state changes of the near atoms' lines, with no hole, eV": {"Si160 2p": -1.16, "N205 1s": -0.71, "N243 1s": -2.04, "Si10 2p": -0.25, "Si16 2p": -0.2, "N217 1s": 0.15, "Si8 2p": -0.81, "Si19 2p": -0.31, "Si4 2p": -0.36, "Si187 2p": -0.91, "Si9 2p": -0.46, "Si2 2p": -0.26, "N214 1s": -0.49}}], "agreement_of_the_functionals_on_the_changes": {"margin": 0.1, "all methods": {"on_each_atom's_sign": {"agree": 6, "disagree": 0}, "on_each_pair's_order": {"agree": 14, "disagree": 0, "too_close_to_tell": 1}}, "r²SCAN against HSE06": {"on_each_atom's_sign": {"agree": 6, "disagree": 0}, "on_each_pair's_order": {"agree": 15, "disagree": 0}, "mean_difference": 0.01, "mean_absolute_difference_as_percent_of_the_mean_size": 3.0, "mean_absolute_difference_in_changes_between_atoms_as_percent_of_their_mean_size": 2.8}, "PBEsol against HSE06": {"on_each_atom's_sign": {"agree": 6, "disagree": 0}, "on_each_pair's_order": {"agree": 14, "disagree": 0, "too_close_to_tell": 1}, "mean_difference": 0.01, "mean_absolute_difference_as_percent_of_the_mean_size": 11.3, "mean_absolute_difference_in_changes_between_atoms_as_percent_of_their_mean_size": 10.8}}, "median minutes for one hole on 32 CPUs, with each functional starting from the last one's orbitals": {"PBEsol": 2.5, "r²SCAN": 3.6, "HSE06": 13.8}, "run_times": ["single points of the ground state in VASP, in PBEsol, then r²SCAN, then HSE06, 3 runs (253 to 254 atoms): 1,059 to 2,398 s each on 32 vCPUs (AMD EPYC, Intel Xeon).", "single points with a core hole in VASP, in PBEsol, then r²SCAN, then HSE06, 16 runs (253 to 254 atoms): 957 to 1,491 s each on 32 vCPUs (AMD EPYC, Intel Xeon)."]}